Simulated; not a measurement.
{"formula": "KCr3O5", "space_group": "C2/m", "property": "magnetic ordering temperature, exchange couplings and magnons", "method": {"name": "r²SCAN linear response, with a classical Monte Carlo", "program": "The DFT code and UppASD 6.0.2"}, "notes": ["These values belong to the calculated collinear order, which may well not be the real one, and another order would have others.", "The spins are turned slightly, with all the electrons free to relax, and the energy is mapped on E = −Σ J e·e over pairs of unit vectors, so a positive J favours parallel spins.", "The response leaves out the U with which the crystal was relaxed.", "The model leaves out anisotropy, which can hold a collinear order against a small gain.", "The Curie–Weiss temperature is much rougher than an ordering temperature, and can have the wrong sign where couplings compete.", "A coupling's neighbours are the number of such pairs that an atom of its first site has, on average.", "With the same couplings, quantum spins S would have mean-field and Curie–Weiss temperatures (S + 1)/S times as large as these classical ones.", "An element's sites are numbered as they come in the structure.", "The remaining notes are on the crystal's structure and ground state.", "In our tests on oxides, the gap in r²SCAN with a U missed measured ones by 0.5 eV on average, and was about as often too wide as too narrow.", "r²SCAN+U can choose the wrong magnetic order, or give one to a crystal that really has none."], "caution": "Some of these results are doubtful; see the notes after them.", "values": {"curie_temperature_K": null, "mean_field_temperature_K": null, "curie_weiss_temperature_K": -266, "model_keeps_the_order": false, "magnon_bandwidth_meV": null, "mean_spins_with_what_they_induce_μB": {"Cr1": 2.94, "Cr2": 2.92, "Cr3": 2.92, "Cr4": 2.85}, "chief_couplings": [{"pair": "Cr3–Cr4", "distance_Å": 2.57, "neighbours": 1, "spins": "opposed", "J_meV": -70.5}, {"pair": "Cr3–Cr4", "distance_Å": 3.93, "neighbours": 2, "spins": "opposed", "J_meV": -1.3}, {"pair": "Cr3–Cr3", "distance_Å": 2.9, "neighbours": 2, "spins": "parallel", "J_meV": -0.7}, {"pair": "Cr3–Cr3", "distance_Å": 2.97, "neighbours": 2, "spins": "parallel", "J_meV": 1.1}, {"pair": "Cr2–Cr4", "distance_Å": 2.92, "neighbours": 4, "spins": "opposed", "J_meV": -13.3}, {"pair": "Cr1–Cr1", "distance_Å": 2.97, "neighbours": 2, "spins": "parallel", "J_meV": -3.9}, {"pair": "Cr2–Cr2", "distance_Å": 2.97, "neighbours": 2, "spins": "parallel", "J_meV": -5.9}, {"pair": "Cr1–Cr4", "distance_Å": 2.99, "neighbours": 4, "spins": "opposed", "J_meV": -1.5}, {"pair": "Cr1–Cr3", "distance_Å": 3.71, "neighbours": 4, "spins": "parallel", "J_meV": 2.8}]}, "structure": {"cell": {"a": 16.38, "b": 2.974, "c": 10.102, "beta": 123.78}, "sites": [["K", "4i", 0.2461, 0, 0.3195], ["Cr", "2a", 0, 0, 0], ["Cr", "2c", 0, 0, 0.5], ["Cr", "4i", 0.3385, 0, 0.1104], ["Cr", "4i", 0.4727, 0, 0.721], ["O", "4i", 0.068, 0, 0.8817], ["O", "4i", 0.0954, 0, 0.4263], ["O", "4i", 0.2361, 0, 0.8838], ["O", "4i", 0.4195, 0, 0.8502], ["O", "4i", 0.4338, 0, 0.3479]], "relaxed_in": "r²SCAN+U (U = 1 eV on Cr)", "starting_structure": "a guess, made by putting other elements into another crystal's structure, and relaxing or resizing it with learned potentials"}, "ground_state": {"method": "r²SCAN+U", "program": "dft", "energy_above_hull_meV_per_atom": 0, "magnetic_order": "ferrimagnetic", "kind_of_order_is_decided_in_this_method": false}, "notes_on_the_results": {"notes": ["In this calculation it is an insulator. The moment on O3 (0.10 μB) counts as induced, and not as a spin. Induced moments are by Hirshfeld's partitioning.", "All of one atom's couplings add up to: Cr1 +5.83, Cr2 +38.0, Cr3 +77.9, Cr4 +97.6 meV. In such a sum each counts as positive where it favours this order. The model fades them out between 7 and 14 Å, and each sum is of the faded ones, though the chief couplings are given whole. In the model, parallel spins lie 68 meV per spin above this order, with the structure held.", "Cooled in UppASD, the model ends in another collinear order, 0.57 meV per spin below this order. That gain is 1.7% of the cooled state's energy. In that state the Cr3–Cr3 pairs at 2.90 Å that are parallel in this order have a mean cosine of −1.00, and the Cr1–Cr1 pairs at 2.97 Å that are parallel in this order have a mean cosine of +0.83.", "In a classical Monte Carlo (UppASD) the cooled state orders at 43 K, against 311 K in mean field. Since that state isn't the collinear order that was calculated, neither of its temperatures is given as a value. Many other orders have almost the same energy, and the order in which the simulated sample began may only be frozen in, so the Monte Carlo's figure is an upper bound. In a ferrimagnet the Curie–Weiss temperature describes only the susceptibility far above the transition, and says little about the transition itself.", "The response is on a k-mesh of 120 points, with a smearing of 0.05 eV.", "For Cr, Mn, Fe and Ni, r²SCAN's couplings are usually too strong (judging by Alaei et al., arXiv:2504.15764). Classical spins order too low, which partly hides that in the temperature.", "The remaining notes are on the crystal's structure and ground state.", "The magnetic order is undecided, since the lowest states are too close to rank with confidence."]}, "run_times": {"this_property": ["r²SCAN single point (18 atoms, 81 k-points, spin-polarised, light settings): 8 s on 16 vCPUs (Intel Xeon).", "r²SCAN single point with exchange couplings (18 atoms, 120 k-points, spin-polarised): 2.3 min on 16 vCPUs (Intel Xeon).", "UppASD, classical Heisenberg Monte Carlo temperature scan with the model's ground state (6 spins and 1,029 couplings per cell, supercells of some thousands of spins): 2.1 min on 2 vCPUs (AMD EPYC).", "Together these used 44 vCPU-minutes."]}}